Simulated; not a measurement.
{"formula": "Cs3NdBi2Te6", "space_group": "C2/m", "property": "refractive index and optical absorption", "method": {"name": "r²SCAN+rVV10 by independent particles, moved to HSE06's gap, without excitons, local fields, phonons or spin–orbit coupling", "program": "Our DFT code (and our DFT code for the ground state's spin–orbit coupling)", "known_error": "We have no test with 4f electrons held in the core, and in our tests on 54 other crystals with direct gaps over 1.2 eV, it missed the refractive index measured below the gap by 3% on average."}, "notes": ["If p, d or f levels of Bi and Te form a band edge, spin–orbit coupling mixes them, which can brighten a weak or forbidden transition, though not one that parity forbids. The 4f electrons of Nd are held in the core, so every transition from or to them is missing, and the real crystal can absorb light below these onsets.", "The onsets share the error of HSE06's gap. In our tests on 56 compounds of Tl, Pb or Bi, HSE06 without spin–orbit coupling missed the measured gap by 0.5 eV on average, and was usually too wide.", "Coordinates of k are in the reciprocal axes of the conventional cell.", "The remaining notes are on the crystal's structure and ground state.", "Nd is calculated as trivalent, with its 4f electrons held in the core, so their moment and levels are left out. Its PAW file is pslibrary's, regenerated with an added f projector that was set by agreement with VASP.", "Without spin–orbit coupling, the gap in r²SCAN+rVV10 of a compound of Pb, Bi or Po can be far wider than the real one, as it is in PbTe and Bi₂Te₃.", "With spin–orbit coupling a gap in r²SCAN+rVV10 is usually too narrow, so it needn't be nearer the real one than the gap without."], "values": {"refractive_index_at_long_wavelengths": 2.95, "electronic_permittivity": 8.71, "refractive_index_at_589_nm": 3.63, "refractive_index_at_589_nm_by_polarisation": {"perpendicular to the ab plane": 3.18, "along b": 3.84, "along a": 3.86}, "birefringence_at_long_wavelengths": 0.275, "birefringence_at_589_nm": 0.673, "abbe_number": null, "onset_of_direct_absorption_at_1_per_μm_eV": 2.47, "onset_above_band_gap_eV": 0.17, "onset_of_direct_absorption_at_10_per_μm_eV": 2.54, "direct_absorption_at_589_nm_per_μm": 0, "efficiency_of_an_ideal_solar_cell_0.5_μm_thick_by_direct_absorption_percent": 12.2}, "structure": {"cell": {"a": 7.981, "b": 13.824, "c": 9.256, "beta": 106.71}, "sites": [["Cs", "2a", 0, 0, 0], ["Cs", "4g", 0, 0.3348, 0], ["Nd", "2d", 0, 0.5, 0.5], ["Bi", "4h", 0, 0.1668, 0.5], ["Te", "4i", 0.2281, 0, 0.6946], ["Te", "8j", 0.2336, 0.3316, 0.6955]], "relaxed_in": "r²SCAN+rVV10", "starting_structure": "a calculated one from the Alexandria database"}, "ground_state": {"method": "r²SCAN+rVV10", "program": "Our DFT code, and our DFT code for spin–orbit coupling", "energy_above_hull_meV_per_atom": 6, "magnetic_order_without_4f_moments": "none"}, "notes_on_the_results": {"notes": ["Every transition is moved up by 0.24 eV, which makes the least direct gap 2.41 eV, as in HSE06. The band gap in HSE06 is 2.31 eV, and without phonons nothing is absorbed between the two.", "The transition across r²SCAN+rVV10's least direct gap, at the zone-boundary point k = (0, 0, 0.5), is forbidden or nearly so: its Kane energy 2|p|²/m is under 0.01 eV. The first transition at that point whose mean Kane energy is 1 eV or more lies 0.31 eV higher.", "The polarisations' onsets lie close together: their spread, from where one reaches 1 per μm to where all do, is 0.08 eV.", "Up to 9 eV, the mean ε₂, smoothed by 0.1 eV, has peaks of 17 at 3.4 eV, 6.7 at 5.4 eV and 3.3 at 7.8 eV.", "The mean index rises by 1.6587 from 656 to 486 nm, for an Abbe number of 1.6, which doesn't count, since the crystal absorbs at or near those wavelengths.", "The mean indices, the absorption, its onsets and the efficiency are from n and k averaged over the three principal polarisations, whose permittivities are the eigenvalues of the complex tensor. The electronic permittivity is the mean of those eigenvalues in the static limit, and so needn't be the mean index squared.", "Sunlight (AM1.5G) offers 8.9 mA/cm² above the band gap of 2.31 eV, of which a film 500 nm thick on a mirror, with no reflection at its front, absorbs 6.6 by direct transitions. With only the radiative loss of a perfect absorber with that gap, a film's efficiency would be 12.2%.", "Spin–orbit coupling, which is left out, narrows the least direct gap by an estimated 0.69 eV, and may move the onsets by as much. The absorption at 589 nm could then be much stronger. A solar cell's efficiency could be far from this one. That estimate is from r²SCAN's gaps with and without the coupling, in our DFT code.", "The remaining notes are on the crystal's structure and ground state.", "The earlier builds can't add it with PAW files that hold 4f electrons in the core. The two runs' gaps are 1.34 eV with the coupling and 2.07 eV without it, and the gap that is given adds that change to the ground state's own."]}, "run_times": {"this_property": ["Our DFT code, HSE06 single point with band energies (12 atoms, 3×3×3 k-mesh, bands at 7 k-points): 5.4 min on 16 vCPUs (Intel Xeon).", "Our DFT code, r²SCAN+rVV10 single point with independent-particle optics (12 atoms, 40 k-points, 20-point k-mesh for the optics, 169 bands, k·p interpolation between the k-points): 2.3 min on 4 vCPUs (Intel Xeon).", "Our DFT code, r²SCAN+rVV10 single point with independent-particle optics (12 atoms, 40 k-points, 1 k-point for the optics, 32 empty bands): 70 s on 4 vCPUs (Intel Xeon).", "Together these used 1.7 vCPU-hours."]}}